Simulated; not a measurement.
{"film": "amorphous In₂O₃", "defect": "one added H", "series": "Added H atoms in amorphous In₂O₃, from site to site", "method": "Plane-wave PAW DFT in our DFT code, at the one k-point (¼, ¼, ¼) and at the film's own fixed lattice. r²SCAN found the structures, with the middle of a smooth cutoff at 330 eV in the searches and then at 540 eV. HSE06, DD-PBE0 and HISS are single points at those structures, at 510 eV. DD-PBE0 has 1/ε∞ = 0.243 of exact exchange, by the film's calculated ε∞, and HISS is a double range-separated hybrid. An even number of electrons was relaxed without spin, and then tested for a lower magnetic state in r²SCAN, but in the hybrids only at saddles with a narrow gap. \"HSE06, relaxed\" is no single point, but has each structure converged again in HSE06. At each charge DFT relaxed starting structures about the site, and for a full shell that stayed there a learned potential proposed more. The lowest form at the site was taken, which needn't be the lowest in the cell. Where hops were searched, it then settled, step by step, into any lower minimum that it reaches with its electrons kept, either over less than 0.2 eV or, if that minimum is no hop away, by a way no higher than its lowest hop. Values are for the settled form unless they say otherwise. H was searched throughout one sphere, of radius 3.5 Å about an O, so its forms lie at different places. At +1 it's a hydroxyl. At −1 it was searched as H⁻ on metal, and separately as a hydroxyl beside two electrons that metals trap within 4.2 Å of the H, and a level takes the lower of those in each method unless it says otherwise. That second search mostly began by drawing two metals together as the O between them made way. It had no learned potential, hops or settling, so how fast its form arises is unknown, and charge 0 wasn't started from it. A hop moves an O or H by over 1.5 Å to another site, or changes what an H is bonded to. It keeps any trapped electrons at every minimum and saddle on its way, and in r²SCAN has a barrier back of at least 0.15 eV. Its barrier is r²SCAN's highest saddle over the start, with no zero-point energy or correction for images. Where it has several, those within 0.1 eV of that one were tested too, and some lower ones, as where its prefactor is large. Its rate adds the waiting time over any of them that lengthens the wait by a quarter or more in some method. An untested one may still be the slowest. A rate is along that one way, and counts no time in any minimum but the start. A hop's end may fall further. A single hop may be undone, so these aren't the activation energies of diffusion. Climbing-image nudged elastic bands (NEBs) ran towards the likeliest neighbouring minima. A saddle was sought at each hump, and any that converged was relaxed down both sides, until saddles, or NEBs with no hump, joined the two ends, or a few rounds had run. The lowest hops found are given, with each sort of end in turn. Rates are from harmonic transition-state theory with quantum modes and no thermal expansion, times Skodje and Truhlar's tunnelling factor for a parabolic barrier. A prefactor is one saddle's rate divided by exp(−barrier/kT), so it includes the zero-point energy, which the barrier leaves out. Every method's rate has r²SCAN's prefactor, in which any other mode within 15 cm⁻¹ of zero counts as 15. The modes are the whole cell's, at the lower cutoff. Structures and charges are r²SCAN's. In, Ga and Zn count as bonded to O within 2.65, 2.35 and 2.5 Å, and to H within 2.45, 2.2 and 2.25. A bond to O is broken or made if it passes that by 0.15 Å on both sides. Coordinates are in Å from the O, the vacant site, the H or the middle of two H.", "film's_making": "The film is modelled by 7 cubic, periodic and stoichiometric cells of 180 atoms, with no surface and no hydrogen of their own. A learned potential cooled each from a melt, at 30 K/ps from 1,900 to 700 K, at no pressure. Most compositions were cooled more slowly, but those like this one then tend to crystallise. 5 more of this film's cells were dropped for beginning to crystallise. r²SCAN relaxed the cells to zero pressure, though a cube keeps a shear stress of about 1 GPa, and aged them: it put a vacancy (neutral, and +2) or a proton at each O, or a hydride beside each metal atom, relaxed, undid that and relaxed again, and kept any form that was over 0.04 eV lower with no O–O or metal–metal bond. A wider search can still find lower ones. A sputtered or ALD film isn't made so, and its structure may differ.", "known_errors": "At 34 sites r²SCAN's search was repeated with twice the effort and another seed. Of their 50 lowest barriers, 37 stayed within 0.05 eV. The rest moved by a median of 24%, and three several-fold, mostly as the defect began in another form. At the full cutoff and with opposite finite differences, 12 hops' r²SCAN prefactors moved by 0.08 of a decade (root mean square; 20%), but the harmonic approximation itself wasn't tested. Converged again in cells eight times as large, in r²SCAN at the lower cutoff, 61 barriers moved by 0.10 eV (root mean square; 12% of their mean), and most where the defect rearranges the film widely. Nine more had saddles whose filled level lay over r²SCAN's conduction edge or within 0.3 eV of it, and at least four of those ionised. Even with their electrons kept at the defect, the nine fell by 25% on average (17% in HSE06 at those structures), and two by over 75%. At the same structures, 31 r²SCAN barriers differed in VASP by 0.05 eV (root mean square; 6%). Against the RPA at the same structures, 36 barriers of defects with H were on average 12% lower in r²SCAN, and 7 to 8% in HSE06 and DD-PBE0, while HISS's scattered by 12%. For 24 of bare vacancies, the root mean square difference was 5% in HSE06 and DD-PBE0, 10% in r²SCAN and 14% in HISS. ", "lab_check": "We found no measurement of single hops in a film, or of H⁻'s, so only H⁺'s long-range diffusion was tested. For H⁺ in crystalline In₂O₃, HSE06's diffusivity at 450 °C was 6 times the measured one, within our bar of 30 times, but its activation energy was 44% (0.21 eV) too high, which misses our bar of 25%. In amorphous InGaZnO₄, HSE06's diffusivity (a geometric mean of eight cells) was off from four measured ones by a factor of 12 (from the logarithms' root mean square), within the bar of 30, being about 12 times too low at 100 °C and 19 times too high at 400. Its activation energy was 54% (0.44 eV) over the slope through those four, which misses the bar of 25%, and the other methods' were 46 to 68% over. The search was widened after the first comparison, in which HSE06 had a factor of 14 and 61%. The four are from one study, by way of a later paper's figure, of films rich in H whose ratio we took to be 1:1:1, and don't lie on one line: deuterium's slope up to 200 °C is 0.89 eV, and H's from 300 °C is 1.29. In crystalline ZnO, where we set no bar as measured slopes disagree, HSE06's diffusivity at 300 °C was about 85 times two measured ones, which traps may lower. Models of films' anneals and transistors' drift that were built on like calculations have missed their tests against measurements.", "cell": {"atoms": "In72 O108", "side_Å": 13.59, "film's_density_g/cm³": 6.77}, "site": "cell 7, site 129, an O that was chosen at random, apart from its cell's others", "charges": [{"charge": "+1", "start": {"hydrogen_is": "a hydroxyl", "hydrogen": [{"nearest_O_Å": 0.976, "next_O_Å": 2.13, "between_those_O_Å": 3.08, "nearest_O's_metals": "In at 2.08 Å (5 O), In at 2.19 Å (6 O)", "Bader_charge_e": 0.62}]}, "search": "34 relaxations at neighbouring places, 47 NEBs and 54 saddles, after pooling with another search in this cell", "hops": [{"hop": "the proton moves to another O", "saddles_on_the_way": 1, "H_moves_Å": [1.73], "film's_change": {"furthest_move": "O by 0.72 Å", "move_over_0.5_Å": "1 O", "bonds_broken": "1 In–O", "bonds_made": "1 In–O"}, "saddle": {"its_unstable_mode_moves_most": "H", "hydrogen": [{"nearest_O_Å": 1.225, "next_O_Å": 1.28, "between_those_O_Å": 2.49, "nearest_O's_metals": "In at 2.24 Å (6 O), In at 2.25 Å (5 O), In at 2.27 Å (5 O)", "Bader_charge_e": 0.62}], "atoms_within_3.5_Å_of_the_moving_H_xyz": "H 0.00 0.00 0.00; O -1.11 0.38 0.35; O 1.26 -0.18 -0.17; In -0.31 1.91 1.79; In 2.15 1.60 -0.64; O -0.94 0.46 -2.69; O -0.22 -1.67 2.35; In -2.62 0.50 -1.35; In -2.13 -0.69 2.03; O 1.03 2.94 0.50; In 1.79 -1.10 2.37; O 1.32 0.88 2.81; In 2.65 -1.83 -0.75; O 1.09 -3.20 0.09", "imaginary_wavenumber_cm⁻¹": 1136}, "end": {"hydrogen_is": "a hydroxyl", "hydrogen": [{"nearest_O_Å": 0.995, "next_O_Å": 1.87, "between_those_O_Å": 2.81, "nearest_O's_metals": "In at 2.25 Å (6 O), In at 2.30 Å (5 O), In at 2.35 Å (5 O)", "Bader_charge_e": 0.62}]}, "end_over_the_start_eV": {"r²SCAN": 0.3, "HSE06": 0.36, "DD-PBE0": 0.35, "HISS": 0.42, "HSE06, relaxed": 0.35}, "barrier_eV": {"r²SCAN": 0.51, "HSE06": 0.6, "DD-PBE0": 0.6, "HISS": 0.74, "HSE06, relaxed": 0.59}, "barrier's_range_across_methods": {"eV": 0.23, "percent_of_their_mean": 38}, "zero-point_change_eV": -0.15, "rates": {"100 °C": {"prefactor_THz": 910.0, "log10_of_the_rate_per_second": {"r²SCAN": 8.0, "HSE06": 6.9, "DD-PBE0": 6.9, "HISS": 4.9, "HSE06, relaxed": 6.9}, "range_in_decades": 3.1, "H's_rate_over_D's": 4.2}, "250 °C": {"prefactor_THz": 230.0, "log10_of_the_rate_per_second": {"r²SCAN": 9.4, "HSE06": 8.6, "DD-PBE0": 8.6, "HISS": 7.2, "HSE06, relaxed": 8.6}, "range_in_decades": 2.2, "H's_rate_over_D's": 3.0}, "400 °C": {"prefactor_THz": 120.0, "log10_of_the_rate_per_second": {"r²SCAN": 10.2, "HSE06": 9.6, "DD-PBE0": 9.6, "HISS": 8.5, "HSE06, relaxed": 9.6}, "range_in_decades": 1.7, "H's_rate_over_D's": 2.4}}}, {"hop": "the proton moves to another O", "saddles_on_the_way": 2, "at_the_highest": "a rearrangement on the way", "H_moves_Å": [3.21], "film's_change": {"furthest_move": "In by 2.28 Å", "move_over_0.5_Å": "5 In and 9 O", "bonds_broken": "11 In–O", "bonds_made": "8 In–O"}, "saddle": {"its_unstable_mode_moves_most": "In", "hydrogen": [{"nearest_O_Å": 0.976, "next_O_Å": 2.39, "between_those_O_Å": 2.97, "nearest_O's_metals": "In at 2.13 Å (5 O), In at 2.34 Å (6 O)", "Bader_charge_e": 0.59}], "moving_O's_metals": "In at 2.09 Å (4 O), In at 2.26 Å (6 O), In at 2.27 Å (5 O)", "atoms_within_3.5_Å_of_the_moving_O_xyz": "O 0.00 0.00 0.00; In -1.09 -1.25 1.27; In 0.19 2.02 1.00; In -1.88 0.69 -1.08; In 2.09 -1.69 -0.38; O -0.98 2.57 -0.73; O -2.79 -0.58 0.28; O 2.13 -1.43 1.57; O -0.96 1.32 2.63; O 0.81 0.98 -2.96; O 1.98 1.73 2.11; O -0.96 -3.23 0.56", "imaginary_wavenumber_cm⁻¹": 84}, "end": {"hydrogen_is": "a hydroxyl", "hydrogen": [{"nearest_O_Å": 0.998, "next_O_Å": 1.62, "between_those_O_Å": 2.55, "nearest_O's_metals": "In at 2.05 Å (6 O), In at 2.11 Å (5 O)", "Bader_charge_e": 0.62}]}, "end_over_the_start_eV": {"r²SCAN": 0.17, "HSE06": -0.09, "DD-PBE0": -0.08, "HISS": -0.33, "HSE06, relaxed": -0.19}, "barrier_eV": {"r²SCAN": 1.19, "HSE06": 0.98, "DD-PBE0": 0.99, "HISS": 0.8, "HSE06, relaxed": 0.99}, "barrier's_range_across_methods": {"eV": 0.39, "percent_of_their_mean": 40}, "zero-point_change_eV": 0.07, "rates": {"100 °C": {"prefactor_THz": 0.59, "log10_of_the_rate_per_second": {"r²SCAN": -4.3, "HSE06": -1.4, "DD-PBE0": -1.6, "HISS": 1.0, "HSE06, relaxed": -1.6}, "range_in_decades": 5.3, "H's_rate_over_D's": 1.0}, "250 °C": {"prefactor_THz": 0.87, "log10_of_the_rate_per_second": {"r²SCAN": 0.5, "HSE06": 2.5, "DD-PBE0": 2.4, "HISS": 4.3, "HSE06, relaxed": 2.4}, "range_in_decades": 3.8, "H's_rate_over_D's": 1.0}, "400 °C": {"prefactor_THz": 1.0, "log10_of_the_rate_per_second": {"r²SCAN": 3.1, "HSE06": 4.7, "DD-PBE0": 4.6, "HISS": 6.1, "HSE06, relaxed": 4.6}, "range_in_decades": 2.9, "H's_rate_over_D's": 1.0}}}, {"hop": "the proton moves to another O", "saddles_on_the_way": 2, "H_moves_Å": [2.05], "film's_change": {"furthest_move": "In by 2.09 Å", "move_over_0.5_Å": "3 In and 8 O", "bonds_broken": "11 In–O", "bonds_made": "7 In–O"}, "saddle": {"its_unstable_mode_moves_most": "H", "hydrogen": [{"nearest_O_Å": 1.18, "next_O_Å": 1.31, "between_those_O_Å": 2.41, "nearest_O's_metals": "In at 2.10 Å (4 O), In at 2.15 Å (4 O), In at 2.34 Å (6 O)", "Bader_charge_e": 0.61}], "atoms_within_3.5_Å_of_the_moving_H_xyz": "H 0.00 0.00 0.00; O -0.07 0.79 0.88; O 0.15 -1.24 -0.41; In 1.35 -1.00 1.39; In -2.21 0.89 0.77; O 1.64 0.45 -2.13; In 0.79 -1.43 -2.38; O -2.22 1.48 -1.15; O 2.91 -0.10 0.39; O -2.79 -1.01 0.07; In -1.30 -2.67 0.21; In 0.89 2.64 1.15; O -0.34 -2.23 2.08; O -1.19 -0.81 -3.07", "imaginary_wavenumber_cm⁻¹": 1034}, "end": {"hydrogen_is": "a hydroxyl", "hydrogen": [{"nearest_O_Å": 0.973, "next_O_Å": 2.38, "between_those_O_Å": 2.76, "nearest_O's_metals": "In at 2.14 Å (6 O), In at 2.18 Å (6 O), In at 2.27 Å (6 O)", "Bader_charge_e": 0.59}]}, "end_over_the_start_eV": {"r²SCAN": 0.7, "HSE06": 0.4, "DD-PBE0": 0.41, "HISS": 0.1, "HSE06, relaxed": 0.41}, "barrier_eV": {"r²SCAN": 1.39, "HSE06": 1.08, "DD-PBE0": 1.1, "HISS": 0.84, "HSE06, relaxed": 1.09}, "barrier's_range_across_methods": {"eV": 0.55, "percent_of_their_mean": 50}, "zero-point_change_eV": 0.0, "other_saddles_that_slow_it": [{"over_r²SCAN's_highest_eV": {"r²SCAN": -0.2, "HSE06": -0.1, "DD-PBE0": -0.11, "HISS": -0.04}, "imaginary_wavenumber_cm⁻¹": 84, "zero-point_change_eV": 0.07, "prefactor_THz": {"100 °C": 0.59, "250 °C": 0.87, "400 °C": 1.0}}], "rates": {"100 °C": {"prefactor_THz": 3.4, "log10_of_the_rate_per_second": {"r²SCAN": -6.2, "HSE06": -2.2, "DD-PBE0": -2.4, "HISS": 0.8, "HSE06, relaxed": -2.2}, "range_in_decades": 7.0, "H's_rate_over_D's": 5.0}, "250 °C": {"prefactor_THz": 1.4, "log10_of_the_rate_per_second": {"r²SCAN": -1.2, "HSE06": 1.7, "DD-PBE0": 1.5, "HISS": 3.8, "HSE06, relaxed": 1.6}, "range_in_decades": 5.1, "H's_rate_over_D's": 3.0}, "400 °C": {"prefactor_THz": 0.92, "log10_of_the_rate_per_second": {"r²SCAN": 1.6, "HSE06": 3.8, "DD-PBE0": 3.7, "HISS": 5.5, "HSE06, relaxed": 3.8}, "range_in_decades": 4.0, "H's_rate_over_D's": 2.4}}, "notes": ["Its rates, and H's over D's (in r²SCAN), count the other saddle given too, while the barrier and the prefactor beside them are those of r²SCAN's highest alone. A height over it is from single points at both saddles, as the search left them, with spin tested only at a narrow gap. Relaxed HSE06 takes HSE06's."]}, {"hop": "the proton moves to another O", "saddles_on_the_way": 2, "H_moves_Å": [4.21], "film's_change": {"furthest_move": "In by 2.25 Å", "move_over_0.5_Å": "4 In and 9 O", "bonds_broken": "10 In–O", "bonds_made": "7 In–O"}, "saddle": {"its_unstable_mode_moves_most": "H", "hydrogen": [{"nearest_O_Å": 1.183, "next_O_Å": 1.32, "between_those_O_Å": 2.46, "nearest_O's_metals": "In at 2.13 Å (5 O), In at 2.16 Å (4 O), In at 2.35 Å (6 O)", "Bader_charge_e": 0.59}], "atoms_within_3.5_Å_of_the_moving_H_xyz": "H 0.00 0.00 0.00; O -0.61 0.46 -0.90; O 0.80 -0.82 0.66; In 0.49 -1.55 -1.40; In -0.32 -0.59 2.40; In 0.13 2.44 -1.15; O -0.97 1.39 2.33; O -1.20 -2.74 -0.40; In -2.64 0.22 -1.58; O 2.16 -0.64 -2.14; O -2.36 -1.22 2.00; O 2.24 2.18 -1.20", "imaginary_wavenumber_cm⁻¹": 1056}, "end": {"hydrogen_is": "a hydroxyl", "hydrogen": [{"nearest_O_Å": 1.007, "next_O_Å": 1.68, "between_those_O_Å": 2.67, "nearest_O's_metals": "In at 2.13 Å (5 O), In at 2.29 Å (6 O), In at 2.32 Å (6 O)", "Bader_charge_e": 0.61}]}, "end_over_the_start_eV": {"r²SCAN": 0.3, "HSE06": -0.01, "DD-PBE0": 0.01, "HISS": -0.31, "HSE06, relaxed": 0.01}, "barrier_eV": {"r²SCAN": 1.54, "HSE06": 1.22, "DD-PBE0": 1.24, "HISS": 0.96, "HSE06, relaxed": 1.22}, "barrier's_range_across_methods": {"eV": 0.58, "percent_of_their_mean": 47}, "zero-point_change_eV": -0.01, "other_saddles_that_slow_it": [{"over_r²SCAN's_highest_eV": {"r²SCAN": -0.26, "HSE06": -0.14, "DD-PBE0": -0.15, "HISS": -0.07}, "imaginary_wavenumber_cm⁻¹": 89, "zero-point_change_eV": 0.06, "prefactor_THz": {"100 °C": 0.65, "250 °C": 0.97, "400 °C": 1.2}}], "rates": {"100 °C": {"prefactor_THz": 13.0, "log10_of_the_rate_per_second": {"r²SCAN": -7.7, "HSE06": -3.4, "DD-PBE0": -3.7, "HISS": -0.3, "HSE06, relaxed": -3.5}, "range_in_decades": 7.4, "H's_rate_over_D's": 5.4}, "250 °C": {"prefactor_THz": 5.4, "log10_of_the_rate_per_second": {"r²SCAN": -2.1, "HSE06": 0.9, "DD-PBE0": 0.7, "HISS": 3.2, "HSE06, relaxed": 0.9}, "range_in_decades": 5.3, "H's_rate_over_D's": 3.1}, "400 °C": {"prefactor_THz": 3.4, "log10_of_the_rate_per_second": {"r²SCAN": 1.0, "HSE06": 3.3, "DD-PBE0": 3.1, "HISS": 5.1, "HSE06, relaxed": 3.3}, "range_in_decades": 4.1, "H's_rate_over_D's": 2.4}}, "notes": ["Its rates, and H's over D's (in r²SCAN), count the other saddle given too, while the barrier and the prefactor beside them are those of r²SCAN's highest alone. A height over it is from single points at both saddles, as the search left them, with spin tested only at a narrow gap. Relaxed HSE06 takes HSE06's."]}], "notes": ["The search ended while the defect was still finding lower forms, so few of this one's hops were tried."]}, {"charge": "−1", "start": {"hydrogen_is": "H on metal", "hydrogen": [{"nearest_O_Å": 2.382, "its_metals": "In at 1.75 Å (3 O), In at 2.23 Å (6 O)", "Bader_charge_e": -0.42}]}, "search": "22 relaxations at neighbouring places, 16 NEBs and 18 saddles", "ionising": "It can give electrons to the conduction band, as it becomes a hydroxyl. In r²SCAN the lowest such way found has its top 0.55 eV over the start. That is only an upper bound, and has no rate, since the band lies well over its true edge at this k-point.", "hops": [{"hop": "H moves among the metals", "saddles_on_the_way": 1, "H_moves_Å": [2.22], "film's_change": {"furthest_move": "O by 0.76 Å", "move_over_0.5_Å": "3 O", "bonds_broken": "1 In–O", "bonds_made": "3 In–O"}, "saddle": {"its_unstable_mode_moves_most": "H", "hydrogen": [{"nearest_O_Å": 2.207, "its_metals": "In at 1.83 Å (4 O), In at 1.91 Å (6 O), In at 2.34 Å (6 O)", "Bader_charge_e": -0.45}], "atoms_within_3.5_Å_of_the_moving_H_xyz": "H 0.00 0.00 0.00; In 1.18 0.99 -0.97; In -1.02 -1.49 -0.61; O 0.52 2.01 0.76; O -0.68 -1.47 1.55; In -0.18 0.61 2.26; O 0.60 -0.92 -2.08; O -2.65 -0.06 -0.36; O 1.70 -0.41 2.53; In 1.34 -2.37 1.60; O 0.39 -3.18 -0.36; In -2.61 1.91 0.34; O 2.85 -1.92 0.20; O 3.22 1.15 -0.55", "imaginary_wavenumber_cm⁻¹": 241}, "end": {"hydrogen_is": "H on metal", "hydrogen": [{"nearest_O_Å": 2.403, "its_metals": "In at 1.93 Å (4 O), In at 2.00 Å (4 O), In at 2.43 Å (6 O)", "Bader_charge_e": -0.47}]}, "end_over_the_start_eV": {"r²SCAN": -0.22, "HSE06": -0.13, "DD-PBE0": -0.13, "HISS": -0.12, "HSE06, relaxed": -0.12}, "barrier_eV": {"r²SCAN": 0.21, "HSE06": 0.26, "DD-PBE0": 0.26, "HISS": 0.33, "HSE06, relaxed": 0.26}, "barrier's_range_across_methods": {"eV": 0.12, "percent_of_their_mean": 47}, "zero-point_change_eV": -0.03, "rates": {"100 °C": {"prefactor_THz": 14.0, "log10_of_the_rate_per_second": {"r²SCAN": 10.4, "HSE06": 9.6, "DD-PBE0": 9.6, "HISS": 8.7, "HSE06, relaxed": 9.7}, "range_in_decades": 1.7, "H's_rate_over_D's": 1.2}, "250 °C": {"prefactor_THz": 13.0, "log10_of_the_rate_per_second": {"r²SCAN": 11.1, "HSE06": 10.6, "DD-PBE0": 10.6, "HISS": 10.0, "HSE06, relaxed": 10.6}, "range_in_decades": 1.2, "H's_rate_over_D's": 1.2}, "400 °C": {"prefactor_THz": 13.0, "log10_of_the_rate_per_second": {"r²SCAN": 11.6, "HSE06": 11.1, "DD-PBE0": 11.1, "HISS": 10.6, "HSE06, relaxed": 11.2}, "range_in_decades": 0.9, "H's_rate_over_D's": 1.2}}}, {"hop": "H moves among the metals", "saddles_on_the_way": 1, "H_moves_Å": [3.13], "film's_change": {"furthest_move": "O by 1.56 Å", "move_over_0.5_Å": "3 O", "bonds_broken": "2 In–O", "bonds_made": "4 In–O"}, "saddle": {"its_unstable_mode_moves_most": "H", "hydrogen": [{"nearest_O_Å": 2.3, "its_metals": "In at 1.80 Å (4 O)", "Bader_charge_e": -0.36}], "atoms_within_3.5_Å_of_the_moving_H_xyz": "H 0.00 0.00 0.00; In -0.70 0.32 -1.63; O -0.49 -1.17 1.92; O -2.15 1.06 -0.12; O 1.42 0.59 -1.86; In 1.58 -0.55 2.10; In -0.74 2.38 1.08; O 0.93 1.43 2.17; O 0.74 -2.64 -0.48; In -2.40 -0.19 1.64; In 2.42 -1.23 -1.40; O 2.97 -0.99 0.67; O -1.55 -1.51 -2.49; In -0.77 -3.09 0.91; In 2.09 2.41 -1.30; O 0.68 3.42 -0.14", "imaginary_wavenumber_cm⁻¹": 253}, "end": {"hydrogen_is": "H on metal", "hydrogen": [{"nearest_O_Å": 2.532, "its_metals": "In at 1.88 Å (4 O), In at 1.90 Å (4 O)", "Bader_charge_e": -0.46}]}, "end_over_the_start_eV": {"r²SCAN": -0.63, "HSE06": -0.48, "DD-PBE0": -0.49, "HISS": -0.45, "HSE06, relaxed": -0.49}, "barrier_eV": {"r²SCAN": 0.54, "HSE06": 0.63, "DD-PBE0": 0.63, "HISS": 0.78, "HSE06, relaxed": 0.6}, "barrier's_range_across_methods": {"eV": 0.24, "percent_of_their_mean": 38}, "zero-point_change_eV": -0.06, "rates": {"100 °C": {"prefactor_THz": 64.0, "log10_of_the_rate_per_second": {"HSE06": 5.3, "DD-PBE0": 5.3, "HISS": 3.3, "HSE06, relaxed": 5.7}, "range_in_decades": 2.4, "H's_rate_over_D's": 1.5}, "250 °C": {"prefactor_THz": 47.0, "log10_of_the_rate_per_second": {"HSE06": 7.6, "DD-PBE0": 7.6, "HISS": 6.2, "HSE06, relaxed": 7.9}, "range_in_decades": 1.7, "H's_rate_over_D's": 1.4}, "400 °C": {"prefactor_THz": 41.0, "log10_of_the_rate_per_second": {"HSE06": 8.9, "DD-PBE0": 8.9, "HISS": 7.8, "HSE06, relaxed": 9.1}, "range_in_decades": 1.4, "H's_rate_over_D's": 1.3}}, "notes": ["At the saddle, in r²SCAN, the highest filled level lies over the conduction edge or within 0.3 eV of it, so in a larger cell the band may take its electrons."]}]}], "note_on_the_runs": "A run of rough relaxations has up to four, with the time of all and the steps of the longest.", "run_times": ["rough r²SCAN relaxations of a search, in our DFT code, 11 runs (181 atoms): 61 to 617 s each on 8 vCPUs (AMD EPYC).", "rough r²SCAN bands, with their saddles and descents, in our DFT code, 63 runs (181 atoms): 137 to 2,874 s each on 8 vCPUs (AMD EPYC, Intel Xeon).", "rough r²SCAN relaxations of a search, in our DFT code, 5 runs (181 atoms): 536 to 643 s each on 4 vCPUs (AMD EPYC).", "a rough r²SCAN saddle and its descents, in our DFT code (181 atoms): 335 s on 4 vCPUs (AMD EPYC).", "r²SCAN saddle search and single point, in our DFT code, 7 runs (181 atoms): 240 to 969 s each on 8 vCPUs (AMD EPYC).", "single points in HSE06, DD-PBE0, HISS, with the search for lower states, in our DFT code, 8 runs (181 atoms): 40 to 61 s each on one H100.", "HSE06 saddle search and single point, in our DFT code, 4 runs (181 atoms): 35 to 40 s each on one H100.", "r²SCAN relaxation and single point, in our DFT code, 6 runs (181 atoms): 198 to 377 s each on 8 vCPUs (AMD EPYC).", "HSE06 relaxation and single point, in our DFT code, 4 runs (181 atoms): 25 to 28 s each on one H100.", "the whole cell's rough r²SCAN force constants, by finite differences, in our DFT code, 7 runs (181 atoms): 201 to 260 s each on one H100.", "single points in HSE06, DD-PBE0, HISS, with the search for lower states, in our DFT code, 4 runs (181 atoms): 43 to 120 s each on one H200.", "HSE06 saddle search and single point, in our DFT code, 2 runs (181 atoms): 34 to 68 s each on one H200.", "HSE06 relaxation and single point, in our DFT code, 2 runs (181 atoms): 23 s each on one H200.", "the whole cell's rough r²SCAN force constants, by finite differences, in our DFT code, 3 runs (181 atoms): 234 to 240 s each on one H200.", "single points in r²SCAN, HSE06, DD-PBE0, HISS, with the search for lower states, in our DFT code, 5 runs (181 atoms): 43 to 51 s each on one H100."]}